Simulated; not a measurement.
{"formula": "CdAl2Te4", "space_group": "I-4", "property": "doping limits", "method": {"name": "r²SCAN+rVV10 supercells of the charged native defects, at one k-point, corrected for their size, and set against HSE06's band edges", "program": "VASP 6.6.1, with our DFT code for the band edges and the permittivity, and pydefect 0.10.1 for the correction", "known_error": "Where two crystals' limits differed by 0.75 eV or more, the one with the lower value had reached the higher measured carrier density in 26 of 26 p-type pairs, mostly against three oxides, and 36 of 47 n-type ones, and in wide gaps the limits can be too hopeful by 0.7 eV or more."}, "notes": ["The limits are from vacancies of Cd, Al and Te; interstitial Cd, Al and Te; the antisites Te on Cd, Te on Al, Cd on Te, Al on Te, Al on Cd and Cd on Al. Net charges are in brackets, with any spin. With its electrons paired, each is taken at its usual charges, or, if it has none, at growing charges of both signs, up to one that is too great for it, and beyond 4 only as far as its ions' full charges lead. Unpaired electrons are tried where one of those states has a level for them. A listed state needn't be the defect's stable one anywhere in the gap, and at a high charge may include carriers that the host traps beside it. The supercell has 56 atoms, and its images lie 12.4 Å apart. There, at one mean-value k-point, away from Γ, VASP relaxed 57 defect structures with PBEsol, and then, with r²SCAN+rVV10, each defect's best at each charge that it held. A relaxation stops, often at its first step in the second functional, once it is predicted to gain under 4 meV more in the first or 8 meV in the second, and that gain is counted. One that runs out of steps may have up to 50 meV left. The size correction (after Kumagai and Oba) uses a static permittivity of 9.5 to 9.6 by axis.", "A limit is the Fermi level at which the first of these native defects costs nothing, and says nothing of whether a dopant dissolves or is shallow.", "The remaining notes are on the crystal's structure and ground state.", "The gap in r²SCAN+rVV10 is typically 20 to 30% too narrow, by our tests.", "With spin–orbit coupling a gap in r²SCAN+rVV10 is usually too narrow, so it needn't be nearer the real one than the gap without."], "structure": {"cell": {"a": 6.193, "c": 11.782}, "sites": [["Cd", "2a", 0, 0, 0], ["Al", "2b", 0, 0, 0.5], ["Al", "2c", 0, 0.5, 0.25], ["Te", "8g", 0.2261, 0.2455, 0.6378]], "relaxed_in": "r²SCAN+rVV10", "starting_structure": "a calculated one from the Materials Project"}, "values": {"host_band_gap_eV": 2.57, "p_type_limit_above_valence_band_eV": 0.47, "n_type_limit_below_conduction_band_eV": 0.56, "growth_for_these_limits": "the best for each doping"}, "ground_state": {"method": "r²SCAN+rVV10", "program": "our DFT code", "energy_above_hull_meV_per_atom": 0, "magnetic_order": "none"}, "notes_on_the_results": {"notes": ["Aligned by the mean electrostatic potential, HSE06's valence-band top lies 0.25 eV below r²SCAN+rVV10's, and its conduction-band bottom 0.12 eV above r²SCAN+rVV10's, whose gap is 2.20 eV with the supercell's settings. These values leave out spin–orbit coupling, which narrows the ground state's gap by 0.26 eV. The chemical potentials are bounded by the crystal's competing phases, calculated in our DFT code with r²SCAN+rVV10 at 0 K. Any lower form of its own formula is ignored.", "p-type limit: 0.47 eV, counted from the valence-band top into the gap. With the Fermi level there, Al on Cd (+) costs nothing. This is in the growth that favours p-type doping most, with chemical potentials, counted from the elements at 0 K, of −1.03 eV for Cd, −1.42 eV for Al and 0.00 eV for Te, in equilibrium with elemental Te and solid CdTe from the Materials Project.", "In that growth, with the Fermi level at the valence-band top, the formation energies, in the order in which the donors would pin it, are −0.47 eV for Al on Cd (+), −0.80 eV for interstitial Cd (2+), −0.37 eV for interstitial Al (3+), 0.46 eV for Te on Cd (2+), 0.59 eV for Te on Al (2+, spin 1/2), 0.89 eV for Te on Al (3+), 1.02 eV for interstitial Al (2+, spin 1/2), 0.54 eV for Te on Al (+), 2.25 eV for Cd on Te (4+), 0.70 eV for Te on Cd (+, spin 1/2), 1.41 eV for the Te vacancy (2+), 3.70 eV for Al on Te (5+), 2.44 eV for Cd on Te (3+, spin 1/2), 3.68 eV for Al on Te (4+, spin 1/2), 2.79 eV for Al on Te (3+), 2.06 eV for Cd on Te (2+), 3.42 eV for Al on Te (2+, spin 1/2), 2.74 eV for Cd on Te (+, spin 1/2), 2.90 eV for the Te vacancy (+, spin 1/2) and 3.76 eV for Al on Te (+). Where a defect costs more at a greater charge, by these energies it never takes that charge with the Fermi level in the gap. Al on Cd (+) has 4 Te at 2.68 Å, where Cd had 4 Te at 2.83 Å.", "n-type limit: 0.56 eV, counted from the conduction-band bottom into the gap. With the Fermi level there, the Cd vacancy (2−) and Cd on Al (−) cost nothing. This is in the growth that favours n-type doping most, with chemical potentials, counted from the elements at 0 K, of −0.28 eV for Cd, 0.00 eV for Al and −0.90 eV for Te, in equilibrium with elemental Al.", "In that growth, with the Fermi level at the conduction-band bottom, the formation energies, in the order in which the acceptors would pin it, are −1.11 eV for the Cd vacancy (2−), −0.56 eV for Cd on Al (−), −0.39 eV for the Al vacancy (3−), 0.24 eV for the Te vacancy (2−), 0.54 eV for the Al vacancy (2−, spin 1/2), 1.35 eV for Al on Te (3−), 1.07 eV for Al on Te (2−, spin 1/2), 2.25 eV for Cd on Te (4−), 1.26 eV for Cd on Te (2−), 0.72 eV for the Cd vacancy (−, spin 1/2), 0.92 eV for the Te vacancy (−, spin 1/2), 1.07 eV for Al on Te (−), 2.19 eV for interstitial Te (2−), 1.47 eV for Cd on Te (−, spin 1/2) and 2.80 eV for interstitial Te (−, spin 1/2). Where a defect costs more at a greater charge, by these energies it never takes that charge with the Fermi level in the gap. Around the Cd vacancy (2−), its 4 nearest Te (at first 2.83 Å away) move about 0.25 Å inwards.", "HSE06 often falls short in a gap this wide. DD-RSH-CAM, a hybrid whose exact exchange follows the crystal's screening in r²SCAN, puts the band edges 2.9 eV apart, by our DFT code and without spin–orbit coupling. With its edges in place of HSE06's, the same defects would give a p-type limit of 0.56 eV and an n-type limit of 0.78 eV. In our tests on four oxides and nitrides, published n-type limits lay within about 0.2 eV of DD-RSH-CAM's, and three p-type ones between the two hybrids'.", "Te on Cd (4+) and Te on Cd (3+) are left out, since each doesn't hold that charge here, and takes electrons from the valence band or from distant atoms. Cd on Te (3−) is left out, since it doesn't hold that charge here, and gives electrons to the conduction band or to distant atoms. Whether a defect holds a charge was tested only in PBEsol or r²SCAN, so a state that is left out might be held with the Fermi level between r²SCAN's band edge and HSE06's. A hole or an electron in a wide orbital that is made of a band's own states is taken to move with that band's edge from r²SCAN to HSE06. The formation energies above include that change, which is 0.50 eV for Te on Al (3+), 0.25 eV for Te on Al (2+, spin 1/2) and 0.25 eV for the Cd vacancy (−, spin 1/2)."]}, "run_times": {"this_property": ["Our DFT code, r²SCAN single point, 2 runs (7 atoms): 9 s (4×4×4 k-mesh) and 17 s (200 k-points) on 4 vCPUs (AMD EPYC).", "Our DFT code, r²SCAN single point with band energies, 2 runs (7 atoms, 4×4×4 k-mesh): 11 s (bands at 26 k-points) and 18 s (bands at 62 k-points) on 4 vCPUs (AMD EPYC).", "Our DFT code, HSE06 single point with band energies (7 atoms, 4×4×4 k-mesh, bands at 2 k-points): 56 s on 16 vCPUs (AMD EPYC).", "Our DFT code, r²SCAN single point with band energies (7 atoms, 75 k-points, bands at 4 k-points): 9 s on 4 vCPUs (Intel Xeon 6975P-C).", "Our DFT code, r²SCAN DFPT Γ-point phonons, permittivity and Born charges with their ground state (7 atoms, 75 k-points, 7×7×7 k-mesh for the density and further k-points of its own for the field's response): 2.2 min on 4 vCPUs (AMD EPYC 9R45).", "pydefect, finite-size charge corrections, 92 runs: 2 to 5 s each on 4 vCPUs, summing to 3.5 min.", "Our DFT code, r²SCAN DFPT permittivity and Born charges with their ground state (7 atoms, 75 k-points, 7×7×7 k-mesh for the density and further k-points of its own for the field's response): 80 s on 4 vCPUs (AMD EPYC 9R45).", "Our DFT code, RPA@r²SCAN dielectric matrix at one q-point with its ground state (7 atoms, 4 k-points, 942 empty bands, 150 eV screening cutoff): 25 s on 16 vCPUs (AMD EPYC).", "Our DFT code, DD-RSH-CAM single point (7 atoms, 4×4×4 k-mesh): 57 s on 16 vCPUs (AMD EPYC).", "Our DFT code, DD-RSH-CAM's screened stand-in single point with band energies (7 atoms, 4×4×4 k-mesh, bands at 2 k-points): 57 s on 16 vCPUs (Intel Xeon).", "Its runs, timed or not, include those on the perfect crystal, and any on an element, but not those behind its hull of competing phases."]}}